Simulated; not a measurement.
{"formula": "Ca2PdGa3", "space_group": "Cm", "property": "plasma frequency and Fermi velocity", "method": {"name": "r²SCAN", "program": "The DFT code and BoltzTraP2 26.3.1", "known_error": "In our tests on 28 metals, its plasma frequencies missed the measured ones by 13% in the median and were mostly too high, most of all in the magnets Fe and FeSn, at 1.7 and 2.6 times the measured."}, "notes": ["BoltzTraP2 interpolated the bands from 440 irreducible k-points. The sums over the Fermi surface are at 300 K, without spin–orbit coupling. The plasma frequency is Drude's, unscreened. All electrons are taken to have one mean free path λ, which isn't calculated. Correlations that make electrons heavier are left out."], "values": {"plasma_frequency_eV": 4.03, "rms_fermi_velocity_1e5_m_per_s": 6.45, "resistivity_times_mean_free_path_1e-16_ohm_m2": 21.0, "lowest_plasma_frequency_eV": 2.93, "highest_plasma_frequency_eV": 4.6, "resistivity_times_mean_free_path_along_best_axis_1e-16_ohm_m2": 15.5, "resistivity_times_mean_free_path_along_worst_axis_1e-16_ohm_m2": 34.5}, "structure": {"cell": {"a": 10.496, "b": 4.382, "c": 7.226, "beta": 131.72}, "sites": [["Ca", "2a", 0, 0, 0], ["Ca", "2a", 0.1028, 0, 0.6024], ["Pd", "2a", 0.3905, 0, 0.5858], ["Ga", "2a", 0.3851, 0, 0.2047], ["Ga", "2a", 0.7062, 0, 0.0125], ["Ga", "2a", 0.7217, 0, 0.4071]], "relaxed_in": "r²SCAN", "starting_structure": "a calculated one from the Alexandria database"}, "ground_state": {"method": "r²SCAN", "program": "dft", "energy_above_hull_meV_per_atom": 0, "magnetic_order": "none"}, "notes_on_the_results": {"notes": ["The plasma frequency is 4.60 eV along b, 4.36 normal to the bc plane and 2.93 along c, with a root mean square of 4.03. On their own k-mesh, these sums have 0.31 states per eV and atom at the Fermi level.", "The resistivity times λ is 15.5 × 10⁻¹⁶ Ω m² along b, 20.2 normal to the bc plane and 34.5 along c, with a harmonic mean of 21.0."]}, "run_times": {"this_property": ["r²SCAN single point with band energies (6 atoms, 360 k-points, bands at 163 k-points): 41 s on 4 vCPUs (AMD EPYC).", "r²SCAN single point with band energies, 2 runs (6 atoms, 360 k-points): 17 s (bands at 320 k-points) and 22 s (bands at 440 k-points) on 16 vCPUs (AMD EPYC).", "BoltzTraP2, band interpolation and Boltzmann transport, 2 runs (6 atoms, 3 bands): 7 s (163 irreducible k-points) and 8 s (440 irreducible k-points) on 4 vCPUs (AMD EPYC).", "Together these used 14 vCPU-minutes."]}}